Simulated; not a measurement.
{"formula": "SrTa2O6", "space_group": "P-31m", "property": "orbital make-up of the electronic states", "method": {"name": "r²SCAN, with Löwdin's projections of the states", "program": "our DFT code", "known_error": "In our tests on 61 crystals, our DFT code and VASP agreed within 0.05 eV on a centre and 1 point on a share nine times in ten, but another choice of orbitals often changes a share by 10 to 60% of itself, and typically moves a centre by 0.1 eV, or by 0.3 for an early metal's d and 0.7 for a metal's p."}, "notes": ["Our DFT code projects the states on free atoms' orbitals, made orthogonal by Löwdin's method, and our own script averages over energy, so counts and shares are approximate.", "A shell's centre is the mean energy of the middle 80% of its filled states, over all its element's atoms, and its marks are the means around their 10% and 90% points. Its count includes its share of the bonds, so a formally empty shell has one too.", "What a shell has below the lowest energy that is counted, as in the 2s bands of N, O and F, is left out, so its count can be short.", "Energies are from the valence-band top, and states are counted down to −12 eV. A shell may have gaps between its marks, so its centre is a mean and needn't be a level. Weight in a distant band can pull a mark far out, and the centre too.", "The shares of the highest filled and the lowest empty state are means over any states that are degenerate with them. Those within 0.3 eV can differ, since a flatter band nearby can outweigh that state.", "The rest of the states lies in shells that aren't named, such as most elements' outer s, or in no orbital, as between the atoms. Most metals' empty p shells aren't projected on, so their neighbours' counts and shares take in part of that weight.", "The empty d shell of Sr is projected on for the shares, and not for the counts.", "The d shell of Sr is wide enough to take in part of the neighbours' states, so its weight in the filled states can be too high.", "These states are calculated without spin–orbit coupling, which would split Ta 5d.", "The remaining notes are on the crystal's structure and ground state.", "In a wide-gap oxide of Ti, V, Nb, Ta, Mo or W, the gap in r²SCAN is typically 0 to 15% below the measured edge of absorption, by our tests."], "structure": {"cell": {"a": 5.314, "c": 5.305}, "sites": [["Sr", "1a", 0, 0, 0], ["Ta", "2d", "1/3", "2/3", 0.5], ["O", "6k", 0.3817, 0, 0.2934]], "relaxed_in": "r²SCAN", "starting_structure": "a calculated one from the Alexandria database"}, "values": {"filled_shells": {"Ta 5d": {"electrons_per_atom": 2.3, "centre_eV": -3.35, "lower_mark_eV": -4.2, "upper_mark_eV": -1.5}, "O 2p": {"electrons_per_atom": 4.9, "centre_eV": -1.83, "lower_mark_eV": -3.9, "upper_mark_eV": -0.3}}, "shares_within_0.3_eV_of_the_valence_band_top_percent": {"O 2p": 96, "Sr 4d": 1, "Ta 5d": 1, "the rest": 2}, "shares_within_0.3_eV_of_the_conduction_band_bottom_percent": {"Ta 5d": 76, "O 2p": 19, "Sr 4d": 2, "the rest": 4}, "shares_of_the_highest_filled_state_percent": {"O 2p": 97, "the rest": 3}, "shares_of_the_lowest_empty_state_percent": {"Ta 5d": 73, "O 2p": 17, "Sr 4d": 4, "the rest": 6}}, "ground_state": {"method": "r²SCAN", "program": "our DFT code", "energy_above_hull_meV_per_atom": 36, "magnetic_order": "none"}, "notes_on_the_results": {"notes": ["The remaining notes are on the crystal's structure and ground state.", "The crystal lies 36 meV per atom above another structure of this formula, a measured one (COD 1534928) in space group Pnma."]}, "run_times": {"this_property": ["Our DFT code, r²SCAN single point with density of states, 2 runs (9 atoms, 180 k-points, 1,584-point k-mesh for the density of states): 9 s each on 16 vCPUs (AMD EPYC).", "Of these, the runs added for the analysis of the shells (methods run: r²SCAN) used 2.4 vCPU-minutes.", "Of these, the runs added for the analysis of the band edges (methods run: r²SCAN) used 2.4 vCPU-minutes.", "A calculation may also rest on runs that weren't added for it."]}}